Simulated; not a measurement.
{"formula": "BiSbTe3", "space_group": "P2_1/m", "property": "surface energy and band edges", "of": {"face": "(1 0 0)", "terminations": ["Te (out of SbTe), with Bi at 0.87 Å, Te at 1.62 Å, Te at 2.15 Å, Bi at 2.90 Å, SbTe at 3.79 Å and Te at 5.27 Å beneath it as cut", "Sb (out of SbTe), with Te at 1.45 Å, Te at 1.98 Å, SbTe at 3.46 Å and Bi at 4.35 Å beneath it as cut"]}, "method": {"name": "r²SCAN+rVV10 on a slab", "program": "dft"}, "notes": ["The cut shares one plane's atoms unevenly between the two sides, and a face that ends in a whole plane can have very different values.", "The cut breaks 6.2 Sb–Te (3.13 to 3.18 Å) and 2.1 Bi–Te (3.33 Å) bonds per nm², for the two new faces together.", "The slab's two sides differ, so its energy and stress are their means, and any pair of numbers is in the order of the terminations.", "The slab is bare and stoichiometric. A learned potential (PET-OMat) chose its cut.", "The values leave out spin–orbit coupling.", "The remaining notes are on the crystal's structure and ground state.", "The ground state's two gaps alone don't show whether spin–orbit coupling has inverted the bands.", "Without spin–orbit coupling, the gap in r²SCAN+rVV10 of a compound of Pb, Bi or Po can be far wider than the real one, as it is in PbTe and Bi₂Te₃.", "With spin–orbit coupling a gap in r²SCAN+rVV10 is usually too narrow, unless the bands are inverted, so it needn't be nearer the real one than the gap without."], "caution": "Some of these results are doubtful; see the notes after them.", "values": {"mean_surface_energy_J_per_m2": null, "ionisation_energy_eV": null, "electron_affinity_eV": null}, "structure": {"cell": {"a": 7.435, "b": 4.305, "c": 11.295, "beta": 100.95}, "sites": [["Bi", "2e", 0.1388, 0.25, 0.1425], ["Sb", "2e", 0.2649, 0.25, 0.5002], ["Te", "2e", 0.5365, 0.25, 0.3373], ["Te", "2e", 0.7418, 0.25, 0.0193], ["Te", "2e", 0.9635, 0.25, 0.6655]], "relaxed_in": "r²SCAN+rVV10", "starting_structure": "a calculated one from the Alexandria database", "slab": {"atoms": 30, "thickness_A": 21.9, "surface_cell": {"a": 4.3, "b": 11.3, "gamma": 90.0}}}, "ground_state": {"method": "r²SCAN+rVV10", "program": "dft", "energy_above_hull_meV_per_atom": 40, "magnetic_order": "none"}, "notes_on_the_results": {"notes": ["As cut, the slab seems to have an electric field inside, from a polar cut or from charge that passes between its sides, and it wasn't relaxed. Another termination of this face needn't have one. Such a field tilts a slab's levels, and makes its energy depend on its thickness. So its figures are unreliable, and none is given as a value.", "The remaining notes are on the crystal's structure and ground state.", "Another structure of this formula, one from the Materials Project in space group R3m, lies 34 meV per atom below the crystal."], "on_the_method": {"known_error": "None applies, since it gives no value."}}, "run_times": {"this_property": ["The learned potential PET-OMat, first guess at the structure, which DFT may not use (10 atoms): 7 s on 4 vCPUs (AMD EPYC).", "The learned potential PET-OMat, screening and relaxations of candidate slabs, 3 runs (at most 128 atoms): from 62 s (1 face) to 3.8 min (14 faces) on 16 vCPUs (AMD EPYC), summing to 6.9 min.", "r²SCAN+rVV10 relaxation in a fixed cell, 6 runs (12 k-points, cell with vacuum): from 35 s (20 atoms, 7 steps) to 1.8 min (50 atoms, 8 steps) on 16 vCPUs (AMD EPYC), summing to 6.0 min.", "r²SCAN+rVV10 single point, 15 runs: from 8 s (10 atoms, 126 k-points) to 2.2 min (60 atoms, 35 k-points, cell with vacuum) on 16 vCPUs (AMD EPYC), summing to 11 min.", "r²SCAN+rVV10 single point, 4 runs: from 19 s (10 atoms, 105 k-points) to 30 s (20 atoms, 8 k-points, cell with vacuum) on 4 vCPUs (AMD EPYC), summing to 96 s.", "r²SCAN+rVV10 single point with band energies, 3 runs (bands at 21 k-points, cell with vacuum): from 45 s (30 atoms, 21 k-points) to 2.0 min (50 atoms, 14 k-points) on 16 vCPUs (AMD EPYC), summing to 3.6 min.", "r²SCAN+rVV10 single point with band energies, 2 runs (10 atoms, bands at 1 k-point): 13 s (50 k-points) and 16 s (70 k-points) on 4 vCPUs (AMD EPYC).", "HSE06 single point with band energies (10 atoms, 50 k-points, bands at 8 k-points): 46 s on 16 vCPUs (AMD EPYC).", "HSE06 single point, 3 runs (cell with vacuum): from 17 min (20 atoms, 8 k-points) to 50 min (30 atoms, 4 k-points) on 16 vCPUs (AMD EPYC), summing to 86 min.", "Together these used 31 vCPU-hours.", "These runs were for 5 cuts of its faces together."]}}